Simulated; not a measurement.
{"formula": "InGeO3", "space_group": "P-31m", "property": "Seebeck coefficient against doping and temperature", "of": {"carriers": "holes"}, "method": {"name": "Boltzmann equation at a constant relaxation time, on HSE06's bands with spin–orbit coupling, as our own script fitted them to its levels and r²SCAN's", "program": "The DFT code and BoltzTraP2 26.3.1", "known_error": "In our only tests with gaps over 1 eV in r²SCAN, on three oxides and TiCoSb, whose gaps reach 2.2 eV, it fell short of all 14 measured coefficients, typically by a third."}, "notes": ["BoltzTraP2 interpolated the bands from 182 k-points that symmetry leaves distinct, and misses further points near the edges by about 1 meV.", "Each mass is that of one parabolic band with as many holes and the same conductivity or Seebeck coefficient.", "The values without an axis are for grains of all orientations side by side.", "While one sign of carrier conducts, the coefficient depends on how the relaxation time changes with energy, and not on its length. The second set of values has scattering in proportion to the density of states, which in doped crystals missed measurements by more, nearly always falling short, and sometimes had the wrong sign.", "Doping only moves the Fermi level in the static crystal's bands, which is crude at 10²¹ per cm³. Phonon drag and polarons are left out, and whether the crystal can be so doped or so heated isn't calculated.", "The remaining notes are on the crystal's structure and ground state.", "The gap of an oxide of Zn, Cd, In or tetravalent Sn in r²SCAN is often half the real one."], "values": {"net_doping_per_cm3": [1e+18, 1e+19, 1e+20, 1e+21], "seebeck_coefficient_microvolt_per_K": {"300 K": [560, 364, 180, 68], "600 K": [668, 470, 278, 121], "900 K": [728, 530, 334, 155]}, "seebeck_coefficient_with_scattering_by_density_of_states_microvolt_per_K": {"300 K": [501, 305, 127, 16], "600 K": [596, 398, 207, 73], "900 K": [664, 466, 273, 123]}, "seebeck_coefficient_by_axis_microvolt_per_K": {"a": {"300 K": [560, 363, 178, 60], "600 K": [659, 461, 268, 105], "900 K": [712, 514, 318, 137]}, "c": {"300 K": [561, 364, 180, 72], "600 K": [672, 474, 282, 128], "900 K": [735, 536, 341, 162]}}, "conductivity_over_relaxation_time_1e18_per_ohm_m_s": {"300 K": [0.033, 0.33, 3.3, 28], "600 K": [0.03, 0.3, 3.0, 26], "900 K": [0.028, 0.28, 2.7, 25]}, "conductivity_over_relaxation_time_by_axis_1e18_per_ohm_m_s": {"a": {"300 K": [0.017, 0.17, 1.7, 13], "600 K": [0.015, 0.15, 1.5, 12], "900 K": [0.013, 0.13, 1.3, 11]}, "c": {"300 K": [0.066, 0.66, 6.5, 56], "600 K": [0.061, 0.61, 6.0, 55], "900 K": [0.057, 0.57, 5.7, 54]}}, "fermi_level_below_the_valence_band_top_eV": {"300 K": [-0.1, -0.04, 0.03, 0.18], "600 K": [-0.27, -0.15, -0.02, 0.16], "900 K": [-0.46, -0.28, -0.09, 0.13]}, "conductivity_mass_in_electron_masses": {"300 K": [0.84, 0.85, 0.86, 1.0], "600 K": [0.93, 0.93, 0.95, 1.1], "900 K": [1.0, 1.0, 1.0, 1.1]}, "seebeck_mass_in_electron_masses": {"300 K": [1.7, 1.7, 1.7, 2.3], "600 K": [1.9, 1.9, 2.0, 2.3], "900 K": [2.0, 2.0, 2.1, 2.1]}, "highest_power_factor_over_relaxation_time_1e10_W_per_m_K2_s": {"300 K": 13, "600 K": 39, "900 K": 60}, "doping_at_that_power_factor_per_cm3": {"300 K": 1e+21, "600 K": 1e+21, "900 K": 1e+21}, "seebeck_coefficient_at_that_power_factor_microvolt_per_K": {"300 K": 68, "600 K": 121, "900 K": 155}, "with_a_coefficient_of_at_least_100_microvolt_per_K": {"highest_power_factor_over_relaxation_time_1e10_W_per_m_K2_s": {"300 K": 12}, "doping_at_that_power_factor_per_cm3": {"300 K": 4e+20}, "seebeck_coefficient_at_that_power_factor_microvolt_per_K": {"300 K": 102}}, "gap_of_these_bands_eV": 2.74}, "structure": {"cell": {"a": 5.316, "c": 5.959}, "sites": [["In", "2c", "1/3", "2/3", 0], ["Ge", "2e", 0, 0, 0.2967], ["O", "6k", 0.317, 0, 0.1973]], "relaxed_in": "r²SCAN", "starting_structure": "a calculated one from the Alexandria database"}, "ground_state": {"method": "r²SCAN", "program": "dft", "energy_above_hull_meV_per_atom": 82, "magnetic_order": "none"}, "notes_on_the_results": {"notes": ["The bands are r²SCAN's, corrected by a fit to HSE06's own levels at 39 k-points. Near the edges the fit misses a point that is left out of it by about 2 meV, on average.", "The bands have a gap of 2.74 eV, against a gap of 1.92 eV in r²SCAN with spin–orbit coupling.", "Within 0.3 eV of their top, the valence bands have maxima at a point near k = (0.67, −0.33, 0.32) (2 valleys). Here k is in the reciprocal axes of the conventional cell. Valleys with a barrier of under 15 meV between them count as one.", "The highest power factor is sought among the dopings of 10¹⁷ to 10²¹ per cm³ that give the coefficient the carriers' own sign, and leave the Fermi level within 0.5 eV of the gap. At 300, 600 and 900 K it is still rising at one of those limits. At 300 K its coefficient is under 100 μV/K in size, so the carriers' own conduction of heat would leave a poor thermoelectric."]}, "run_times": {"this_property": ["r²SCAN+SOC single point with band energies, 3 runs (10 atoms, 81 k-points): from 8 s (bands at 34 k-points) to 22 s (bands at 137 k-points) on 16 vCPUs (AMD EPYC), summing to 40 s.", "r²SCAN+SOC single point with band energies, 2 runs (10 atoms, 81 k-points): 13 s (bands at 9 k-points) and 16 s (bands at 7 k-points) on 4 vCPUs (AMD EPYC).", "Gaussian-process model of a hybrid's correction to the bands, 3 runs: 1 to 2 s each on 4 vCPUs (AMD EPYC), summing to 4 s.", "HSE06+SOC single point with band energies, 2 runs (10 atoms, 48 k-points, light settings): 75 s (bands at 12 k-points) and 2.0 min (bands at 18 k-points) on 16 vCPUs (AMD EPYC).", "BoltzTraP2, band interpolation and Boltzmann transport (10 atoms, 2 bands, 182 irreducible k-points): 4 s on 4 vCPUs (AMD EPYC).", "BoltzTraP2, band interpolation and search for valleys (10 atoms, 2 bands, 182 irreducible k-points): 3 s on 4 vCPUs (AMD EPYC).", "Together these used 66 vCPU-minutes."]}}